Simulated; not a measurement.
{"formula": "Sr2Mg2Bi3", "space_group": "C2/m", "property": "electric field gradients and quadrupole couplings", "method": {"name": "r²SCAN+rVV10", "program": "dft", "known_error": "In our tests on 74 crystals, 83 quadrupole couplings of various elements lay typically 10% from the measured ones, and within 25% four times in five, though small ones can be far off."}, "notes": ["The gradients are for atoms at rest. Vzz is the tensor's principal value of largest size. A coupling is the size of eQVzz/h, for the isotope's tabulated quadrupole moment Q (Stone, IAEA, INDC(NDS)-0833, 2021, and for Bi arXiv:2503.19488). A site's number counts its element's sites in the structure's order. The gradients are calculated with harder PAW data than usual, which can change the gradients at elements other than Bi by about a tenth.", "Spin–orbit coupling is left out, which can move the gradients at and beside Bi. In our tests it moved some heavy elements' by next to nothing, and Bi's in Bi₂Se₃ by over half.", "The remaining notes are on the crystal's structure and ground state.", "The ground state's two gaps alone don't show whether spin–orbit coupling has inverted the bands.", "Without spin–orbit coupling, the gap in r²SCAN+rVV10 of a compound of Pb, Bi or Po can be far wider than the real one, as it is in PbTe and Bi₂Te₃.", "With spin–orbit coupling a gap in r²SCAN+rVV10 is usually too narrow, unless the bands are inverted, so it needn't be nearer the real one than the gap without."], "caution": "Some of these results are doubtful; see the notes after them.", "values": {"sites": {"Sr1": {"Vzz_1e21_V_per_m2": 1.97, "asymmetry": 0.22, "isotope": "87Sr", "quadrupole_coupling_size_MHz": 14.6, "highest_NQR_line_MHz": 2.42}, "Sr2": {"Vzz_1e21_V_per_m2": 1.45, "asymmetry": 0.8, "isotope": "87Sr", "quadrupole_coupling_size_MHz": 10.7, "highest_NQR_line_MHz": 1.68}, "Mg1": {"Vzz_1e21_V_per_m2": 0.53, "asymmetry": 0.24, "isotope": "25Mg", "quadrupole_coupling_size_MHz": 2.54, "highest_NQR_line_MHz": 0.755}, "Mg2": {"Vzz_1e21_V_per_m2": -0.4, "asymmetry": 0.65, "isotope": "25Mg", "quadrupole_coupling_size_MHz": 1.94, "highest_NQR_line_MHz": 0.544}, "Bi1": {"Vzz_1e21_V_per_m2": 10.6, "asymmetry": 0.02, "Vzz_axis": "at 54° to its shortest bond (to Mg)", "isotope": "209Bi", "quadrupole_coupling_size_MHz": 108, "highest_NQR_line_MHz": 18.0}, "Bi2": {"Vzz_1e21_V_per_m2": -15.3, "asymmetry": 0.13, "Vzz_axis": "at 75° to its shortest bond (to Mg)", "isotope": "209Bi", "quadrupole_coupling_size_MHz": 156, "highest_NQR_line_MHz": 25.9}, "Bi3": {"Vzz_1e21_V_per_m2": 99.1, "asymmetry": 0.28, "Vzz_axis": "towards a neighbouring Bi", "isotope": "209Bi", "quadrupole_coupling_size_MHz": 1011, "highest_NQR_line_MHz": 167}}}, "structure": {"cell": {"a": 17.632, "b": 4.819, "c": 13.304, "beta": 125.75}, "sites": [["Sr", "4i", 0.1046, 0, 0.4544], ["Sr", "4i", 0.2348, 0, 0.8332], ["Mg", "4i", 0.0854, 0, 0.1576], ["Mg", "4i", 0.4587, 0, 0.1839], ["Bi", "4i", 0.1217, 0, 0.9691], ["Bi", "4i", 0.3408, 0, 0.6847], ["Bi", "4i", 0.4122, 0, 0.3682]], "relaxed_in": "r²SCAN+rVV10", "starting_structure": "a calculated one from the Alexandria database"}, "ground_state": {"method": "r²SCAN+rVV10", "program": "dft", "energy_above_hull_meV_per_atom": 14, "magnetic_order": "none"}, "notes_on_the_results": {"notes": ["By Löwdin's projections, Bi1's p orbital along the axis of Vzz holds 1.48 electrons, and the two across it 1.53 each on average; Bi2's p orbital along the axis of Vzz holds 1.49 electrons, and the two across it 1.46 each on average; Bi3's p orbital along the axis of Vzz holds 0.94 electrons, and the two across it 1.46 each on average. These counts move charge from anions to cations, so they compare only between sites with like neighbours, and to about 0.03 electron. In our tests such counts followed large changes of a gradient, but not always those of about 10%.", "Where the asymmetry is near 1, Vzz's sign and axis say little."]}, "run_times": {"this_property": ["r²SCAN+rVV10 single point with electric field gradients (14 atoms, 108 k-points, 800 eV cutoff): 36 s on 16 vCPUs (AMD EPYC).", "r²SCAN+rVV10 single point (14 atoms, 108 k-points): 20 s on 16 vCPUs (AMD EPYC).", "Together these used 15 vCPU-minutes."]}}